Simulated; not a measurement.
{"property": "core-level binding energies and their shifts (XPS)", "surface": "Ir(111), with a quarter layer of O in fcc hollows (2×2)", "species": "SiH2(NMe2)2 (bis(dimethylamino)silane), adsorbed whole. 1 of its H is bonded to 1 Ir of the surface.", "structure_from": "r²SCAN+rVV10 in our DFT code relaxed it, after a search with a learned potential. It's the lowest structure found in which the adsorbate stays whole, but the search also met a lower product of a reaction. In that functional it lies at -1.83 eV from the clean slab and the free adsorbate.", "series": ["Core levels after adsorption of the dimethylaminosilanes on Ir(111), with a quarter layer of O in fcc hollows (2×2), changing the number of amino groups", "Core levels after adsorption of the disubstituted silanes, SiH2X2, on Ir(111), with a quarter layer of O in fcc hollows (2×2), changing the group X"], "slab": "The slab was cut from the bulk crystal, with 4 atomic layers. The lowest 2 are held at the bulk's places. Here its cell has 64 Ir, 4 O, Si, 14 H, 4 C and 2 N in all, on 1.02 nm², which makes 0.98 of the added species per nm².", "definition": "A binding energy is the energy that takes one electron out of that atom's core shell, with the other electrons relaxed and the nuclei held, as in the main line of an X-ray photoelectron spectrum (XPS). It counts from the Fermi level. For a shift from a gas, the clean face's work function is added. A shift is this line less the other, so that a positive one is a higher binding energy. Its initial-state part is the change in the depth of the shell's Kohn–Sham level without a hole, and its final-state part is the rest, which is negative where the hole is better screened. Satellites, multiplets and vibrations are left out.", "method": "Plane-wave PAW DFT in VASP 6.6.1, in r²SCAN, RPBE and PBEsol, all on that one structure, with a cutoff of 450 eV, real-space projectors, Gaussian smearing of 0.15 eV, a shifted 3×3 mesh, and the Coulomb kernel cut off across the vacuum. The PAW files are Ir, O, Si_GW, H, C and N_GW. Each energy is the difference of two self-consistent total energies, with and without the hole (ΔSCF). The hole is spherical and has no spin, and the rest of the core is frozen. The runs have no spin. The electron goes to the Fermi level. Our own classical correction, for a charge and its mirror image with the calculated dipole, takes out the repulsion of the hole's periodic images. Charges are Bader's, from critic2, and count the hole's own. They're only a rough guide to a shift, since a hole makes its atom's basin swell, and the border between two atoms of one element moves easily. So a species' gain of Bader electrons overstates what the hole draws from the slab, most of all where its atom is bonded to the surface. A bond here is a distance within about 0.4 Å of the sum of two covalent radii.", "scale": "The calculation gives only differences, so each functional is made to match one measured line of each element, which no shift depends on: Si 2p3/2 at 107.1 eV in SiH4 gas (our estimate from the 107.3 eV that Ozaki et al., 2016 give for Si 2p, which we take for the doublet's centre); N 1s at 405.52 eV in NH3 gas (as given by Jana and Herbert, 2023); C 1s at 290.84 eV in CH4 gas (as given by Wang and Chong, 2025); Ir 4f7/2 at 60.8 eV from the Fermi level in iridium (as given by the X-Ray Data Booklet).", "known_errors": "Our lab check was on faces of metals, clean and with atoms or small molecules. r²SCAN missed 19 measured shifts of the substrate's own top atoms by 0.07 eV on average, or 20% of their mean size (RPBE by 0.06 eV and PBEsol by 0.06 eV), and by 0.1 at most, and had the right sign in 15 of the 15 of 0.2 eV or more. It missed 34 binding energies by 0.20 eV on average, or 0.05% (RPBE by 0.26 eV and PBEsol by 0.27 eV), and by 0.7 at most. In a change of those from one species or surface to another it missed by 0.29 eV, or 23% of the changes' mean size. That met our own marks. It had no case like this one, with such a species on this sort of substrate, so these values' errors may be larger. On the molecules by which we chose the PAW files, r²SCAN's shifts differed on average from those of all-electron PySCF, whose whole core relaxes, by 0.18 eV for Si (7%; 6 molecules; 0.11 eV in the final-state part alone), 0.04 eV for N (1%; 8 molecules; 0.02 eV in the final-state part alone) and 0.05 eV for C (1%; 10 molecules; 0.03 eV in the final-state part alone). No all-electron calculation has tested the frozen core of Ir. In tests on Al, Cu or Ru, a line moved by 0.02 eV on average and 0.07 at most with the holes twice as far apart, at the same coverage (6 holes, in PBEsol); by 0.01 eV on average and 0.02 at most with a finer k-mesh (6 holes, in PBEsol); by 0.04 eV on average and 0.14 at most with a cutoff of 600 eV and exact projectors (6 holes, in r²SCAN). At the top of a tall species the holes' distance moved one by 0.11 eV. No thicker slab of a metal was tested. No shift of a surface species from a free molecule was checked against measurements, and such a one also has the error of the face's vacuum level. The lines are for this coverage, and include the field of the species in the other cells. In three PBEsol tests outside metals, a quarter of the coverage moved a line by 0.14 to 0.37 eV, or 14 to 27% of the species' change to the vacuum level. A line also depends on its structure: bonds 0.02 Å shorter moved one molecule's Hf 4f by 0.22 eV.", "substrate": {"about": "Its own lines are of a hole in a supercell of 64 atoms of the bulk crystal, at the slab's calculated lattice. The scales' crystals have lattices of their own, so even a pure metal's line can differ a little from the one that sets its scale.", "binding_energy_eV": {"Ir 4f7/2": {"r²SCAN": 60.81, "RPBE": 60.81, "PBEsol": 60.81}}, "clean_face's_work_function_eV": {"r²SCAN": 5.71, "RPBE": 5.47, "PBEsol": 5.73}, "work_function_with_the_species_in_r²SCAN_eV": 4.26}, "lines": [{"line": "Si 2p3/2", "atom": "Si1", "which_is": "Si in SiH2(NMe2)2, bonded to 2 H and 2 N", "atoms_like_it_with_itself": 1, "bond_lengths_ang": {"H": [1.47, 1.66], "N": [1.68, 1.69]}, "height_over_the_clean_face's_outermost_heavy_atom_ang": 2.0, "binding_energy_eV": {"r²SCAN": 100.91, "RPBE": 100.91, "PBEsol": 100.83}, "shifts": [{"from": "free SiH2(NMe2)2's Si bonded to 2 H and 2 N", "eV": {"r²SCAN": 0.28, "RPBE": 0.12, "PBEsol": 0.29}, "initial-state_part_in_r²SCAN_eV": 2.59, "final-state_part_in_r²SCAN_eV": -2.31}], "in_r²SCAN": {"bader_charge_without_and_with_the_hole_e": [2.81, 2.24], "species'_gain_of_bader_electrons_with_the_hole": 0.58, "correction_for_the_hole's_images_already_included_eV": -0.04}}, {"line": "N 1s", "atom": "N2", "which_is": "N in SiH2(NMe2)2, bonded to 2 C and Si", "atoms_like_it_with_itself": 2, "bond_lengths_ang": {"C": [1.45, 1.46], "Si": [1.69]}, "height_over_the_clean_face's_outermost_heavy_atom_ang": 2.8, "binding_energy_eV": {"r²SCAN": 398.47, "RPBE": 398.56, "PBEsol": 398.59}, "shifts": [{"from": "free SiH2(NMe2)2's N bonded to 2 C and Si", "eV": {"r²SCAN": 0.19, "RPBE": 0.09, "PBEsol": 0.17}, "initial-state_part_in_r²SCAN_eV": 2.15, "final-state_part_in_r²SCAN_eV": -1.96}], "in_r²SCAN": {"bader_charge_without_and_with_the_hole_e": [-1.56, -1.33], "species'_gain_of_bader_electrons_with_the_hole": 0.44, "correction_for_the_hole's_images_already_included_eV": -0.15}}, {"line": "C 1s", "atom": "C3", "which_is": "C in SiH2(NMe2)2, bonded to 3 H and N", "atoms_like_it_with_itself": 4, "bond_lengths_ang": {"H": [1.09, 1.1, 1.1], "N": [1.46]}, "height_over_the_clean_face's_outermost_heavy_atom_ang": 2.2, "binding_energy_eV": {"r²SCAN": 285.27, "RPBE": 285.34, "PBEsol": 285.2}, "shifts": [{"from": "free SiH2(NMe2)2's C bonded to 3 H and N", "eV": {"r²SCAN": -0.28, "RPBE": -0.37, "PBEsol": -0.3}, "initial-state_part_in_r²SCAN_eV": 1.46, "final-state_part_in_r²SCAN_eV": -1.74}], "in_r²SCAN": {"bader_charge_without_and_with_the_hole_e": [0.37, -0.77], "species'_gain_of_bader_electrons_with_the_hole": 0.34, "range_of_the_like_atoms'_initial-state_shifts_from_this_one_eV": [0.0, 0.14], "correction_for_the_hole's_images_already_included_eV": -0.12}}, {"line": "Ir 4f7/2", "atom": "Ir4", "which_is": "surface Ir bonded to H and 9 Ir", "atoms_like_it_with_itself": 1, "bond_lengths_ang": {"H": [1.67], "Ir": "2.71 to 2.74"}, "height_over_the_clean_face's_outermost_heavy_atom_ang": -1.2, "binding_energy_eV": {"r²SCAN": 60.45, "RPBE": 60.44, "PBEsol": 60.44}, "shifts": [{"from": "the substrate's own line", "eV": {"r²SCAN": -0.36, "RPBE": -0.36, "PBEsol": -0.37}, "initial-state_part_in_r²SCAN_eV": -0.47, "final-state_part_in_r²SCAN_eV": 0.11}], "in_r²SCAN": {"bader_charge_without_and_with_the_hole_e": [-0.02, -0.18], "correction_for_the_hole's_images_already_included_eV": 0.0}}], "agreement_of_the_functionals": {"shifts_whose_sign_they_agree_on": 3, "shifts_whose_sign_they_disagree_on": 0, "other_shifts_within_0.1_eV_of_zero_in_one_or_more": 1, "their_mean_span": "0.09 eV, or 33% of the shifts' mean size"}, "clean_face's_top_atoms'_binding_energies_in_r²SCAN_eV": ["Ir bonded to O and 9 Ir, 1.2 Å deep: 60.71", "Ir bonded to 9 Ir, 1.3 Å deep: 60.08", "Ir bonded to 12 Ir, 3.4 Å deep: 60.88"], "structure": {"about": "In Å, with z along the outward normal. The atoms with lines are numbered, and the rest of the species and the slab's nearest atoms follow.", "cell_ang": [[10.844, 0.0, 0.0], [-5.422, 9.391, 0.0], [0.0, 0.0, 22.0]], "atoms": ["Si1 0.00 0.00 0.00", "N2 0.03 1.53 0.73", "C3 2.74 -0.56 0.21", "Ir4 -0.38 0.39 -3.21", "H -1.25 -0.74 0.22", "H -0.30 0.54 -1.54", "C 1.20 -2.40 0.54", "N 1.34 -0.97 0.28", "H 0.16 -2.70 0.56", "H 1.71 -2.98 -0.24", "H 1.66 -2.65 1.51", "H 3.29 -1.20 -0.48", "H 2.83 0.47 -0.14", "H 3.21 -0.64 1.20", "C 1.20 2.20 1.27", "C -1.06 2.45 0.42", "H 0.89 2.84 2.10", "H 1.91 1.47 1.66", "H 1.70 2.82 0.52", "H -1.92 1.91 0.02", "H -0.76 3.19 -0.33", "H -1.36 2.97 1.33", "O -3.11 1.96 -2.01", "O 2.31 1.96 -1.98", "O -0.40 -2.73 -2.00", "Ir 2.33 0.34 -3.24", "Ir 1.03 -1.93 -3.22", "Ir 0.91 2.79 -3.22", "Ir -0.39 -1.17 -5.45", "Ir 0.96 1.17 -5.45", "Ir -1.82 -1.92 -3.22", "Ir -3.11 0.32 -3.21", "Ir -1.70 2.79 -3.22", "Ir -1.74 1.17 -5.45", "O -0.39 6.66 -1.99", "Ir 3.62 -1.93 -3.22", "Ir -3.10 5.09 -3.28", "Ir -0.39 5.03 -3.21"]}, "run_times": ["the ground state of a slab in VASP, in PBEsol and then RPBE and then r²SCAN (89 atoms): 1,853 s on 16 vCPUs (AMD EPYC).", "a core hole of a slab in VASP, in PBEsol and then RPBE and then r²SCAN, 4 runs (89 atoms): 2,023 to 3,087 s each on 16 vCPUs (AMD EPYC, Intel Xeon)."]}